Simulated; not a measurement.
{"formula": "La2Ir2O7", "space_group": "Fd-3m", "property": "surface energy and work function", "of": {"face": "(1 1 0)", "terminations": ["2 O, with LaIr at 0.35 Å beneath it as cut", "LaIrO3, with 2 O at 1.51 Å beneath it as cut"]}, "method": {"name": "r²SCAN on a slab", "program": "dft", "known_error": "In our r²SCAN tests on four faces of Fe and Ni, work functions were 0.25 to 1.0 eV too low, and Fe's mean surface energy matched measurement; other magnets' are untested."}, "notes": ["The slab was started in the crystal's magnetic order, and no other was tried at the face.", "The surface stress is rough: in our test on one face of a metal, it went from 0.8 to 1.9 N/m with the mesh and the thickness.", "The moments are sizes, for each element's outermost atoms, however deep those lie. Each is within a sphere whose radius is about 0.4 of its atom's shortest bond, so a change in that bond at the face changes the value by that alone.", "The cut breaks 10.3 La–O (2.27 to 2.59 Å) and 7.7 Ir–O (2.03 Å) bonds per nm², for the two new faces together.", "The slab's two sides differ, so its energy and stress are their means, and any pair of numbers is in the order of the terminations.", "The slab is bare and stoichiometric. A learned potential (PET-OMat) chose its cut and starting positions, from which r²SCAN relaxed it, with its middle held. A reconstruction may have been missed, and no other thickness was tried.", "The values leave out spin–orbit coupling.", "The remaining notes are on the crystal's structure and ground state.", "Without a U, r²SCAN can turn an insulating oxide or halide with moments into a metal.", "r²SCAN can give a metal moments that are too large, or that the real one lacks, and can choose the wrong order."], "caution": "The crystal's structure or ground state is in some doubt; see the notes after the results.", "values": {"mean_surface_energy_J_per_m2": 1.22, "work_function_eV": [3.74, 4.15], "mean_tensile_surface_stress_averaged_over_directions_N_per_m": -0.9, "outer_atoms_move_out_from_slab_middle_A": [{"O": -0.1}, {"Ir": -0.72, "O": {"least": -0.69, "greatest": 0.21}, "La": 0.1}], "moment_within_spheres_of_topmost_atoms_μB": [{"Ir": 0.54}, {"Ir": 0.09}], "their_moment_within_spheres_in_the_crystal_μB": [{"Ir": 0.35}, {"Ir": 0.35}]}, "structure": {"origin_choice": 2, "cell": {"a": 10.495}, "sites": [["La", "16c", 0, 0, 0], ["Ir", "16d", 0.5, 0.5, 0.5], ["O", "8a", 0.125, 0.125, 0.125], ["O", "48f", 0.4214, 0.125, 0.125]], "relaxed_in": "r²SCAN", "starting_structure": "a calculated one from the Alexandria database", "slab": {"atoms": 88, "thickness_A": 14.8, "surface_cell": {"a": 7.42, "b": 10.49, "gamma": 90.0}}}, "ground_state": {"method": "r²SCAN", "program": "dft", "energy_above_hull_meV_per_atom": 22, "magnetic_order": "antiferromagnetic", "kind_of_order_is_decided_in_this_method": false}, "notes_on_the_results": {"notes": ["The remaining notes are on the crystal's structure and ground state.", "The magnetic order is undecided, since the lowest states are too close to rank with confidence.", "The moments vanish in a run with spin–orbit coupling, so the magnetic order that is given may exist only without it."]}, "run_times": {"this_property": ["The learned potential PET-OMat, first guess at the structure, which DFT may not use (44 atoms): 24 s on 4 vCPUs (AMD EPYC).", "The learned potential PET-OMat, screening and relaxations of candidate slabs, 4 runs: from 88 s (at most 96 atoms, 1 face) to 6.0 min (at most 157 atoms, 2 faces) on 16 vCPUs (AMD EPYC), summing to 14 min.", "r²SCAN relaxation in a fixed cell, 2 runs (88 atoms, spin-polarised, cell with vacuum): 10 s (15 k-points, 6 steps) and 19 s (20 k-points, 7 steps) on one H100 GPU.", "r²SCAN relaxation in a fixed cell (44 atoms, 25 k-points, spin-polarised, cell with vacuum, 9 steps): 6.7 min on 16 vCPUs (Intel Xeon).", "r²SCAN single point, 4 runs (spin-polarised): from 1.9 min (44 atoms, 432 k-points) to 35 min (88 atoms, 48 k-points, cell with vacuum) on 16 vCPUs, summing to 48 min.", "r²SCAN single point, 2 runs (44 atoms, spin-polarised): 7 s (448 k-points) and 11 s (440 k-points) on one H100 GPU.", "Together these used 18 vCPU-hours and 46 s of an H100.", "These runs were for 3 cuts of its faces together."]}}